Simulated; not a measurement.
{"formula": "BaYCuTe2Se", "space_group": "Cmcm", "property": "point defect", "of": {"defect": "La on Ba's site"}, "method": {"name": "HSE06 supercell at one k-point, with the atoms held where r²SCAN+rVV10 left them after a search in PBEsol, and corrected for its size", "program": "VASP 6.6.1, with our DFT code for the band gap and the permittivities, and pydefect 0.10.1 for the correction"}, "notes": ["Charges from +1 to −1 were calculated, in a supercell of 48 atoms whose images lie 9.8 Å apart. There, at one mean-value k-point, away from Γ, VASP relaxed ten defect structures with PBEsol, and then, with r²SCAN+rVV10, the best at each charge that the defect held. A relaxation stops, often at its first step in the second functional, once it is predicted to gain under 4 meV more in the first or 8 meV in the second, and that gain is counted. One that runs out of steps may have up to 50 meV left. The size correction (after Kumagai and Oba) uses a static permittivity of 13.5 to 15.3 by axis.", "Only the nearest neighbours are listed, so longer bonds may be left out.", "A shallow level's depth isn't the hybrid's own, since the model takes its mass and permittivity from the study in r²SCAN.", "The remaining notes are on the crystal's structure and ground state.", "r²SCAN+rVV10 puts Cu's and Ag's filled d levels too high, so such a compound's gap is typically 0.6 to 1.1 eV too narrow, and can close.", "With spin–orbit coupling a gap in r²SCAN+rVV10 is usually too narrow, so it needn't be nearer the real one than the gap without."], "caution": "Some of these results are doubtful; see the notes after them.", "structure": {"cell": {"a": 4.327, "b": 14.663, "c": 10.849}, "sites": [["Ba", "4c", 0, 0.2693, 0.25], ["Y", "4a", 0, 0, 0], ["Cu", "4c", 0, 0.5293, 0.25], ["Te", "8f", 0, 0.3595, 0.5609], ["Se", "4c", 0, 0.9383, 0.25]], "relaxed_in": "r²SCAN+rVV10", "starting_structure": "a calculated one from the Open Quantum Materials Database"}, "values": {"host_band_gap_eV": 1.27, "stable_charges": [1, 0], "transition_levels": [{"charges": "+1/0", "above_valence_band_eV": 1.24, "below_conduction_band_eV": 0.03, "kind": "shallow donor"}]}, "ground_state": {"method": "r²SCAN+rVV10", "program": "our DFT code", "energy_above_hull_meV_per_atom": 0, "magnetic_order": "none"}, "notes_on_the_results": {"notes": ["VASP then ran HSE06 on two of the defect's structures and on the perfect cell, with the atoms held. Those are the states that were stable in r²SCAN or might become so, with any other spin that lay lowest in PBEsol but that neither of the two could hold, and the hybrid hasn't tested any other charge. The valence-band top is the perfect cell's highest level, moved by r²SCAN's step from its k-point to the true top, and the gap of 1.3 eV is HSE06's by our DFT code. These values leave out spin–orbit coupling, which narrows the ground state's gap by 0.14 eV.", "As the Fermi level rises through the gap, the defect's charge goes from +1 to 0. (+1/0) is shallow: no deeper state of its electron was found, and a hydrogen-like model with a calculated band mass of 0.46 free-electron masses binds it by roughly 0.03 eV. No negative state was found to be stable in the gap.", "Counting from the valence-band top, the study from r²SCAN+rVV10's energies, in the same gap, has (+1/0) shallow, about 0.03 eV from the conduction-band bottom by a hydrogen-like model.", "At a charge of +1, it has 2 Se at 3.12 Å, 6 Te at 3.43 to 3.50 Å and 1 Cu at 3.67 Å, where Ba had 2 Se at 3.29 Å, 6 Te at 3.53 to 3.62 Å and 1 Cu at 3.81 Å.", "Where La has a partly filled d or f shell, its levels are less sure, since its structures and spins come from semilocal functionals, and a hybrid too can misplace such a shell. At a charge of −1 the extra electrons spread widely from each of the search's usual starting structures that settled in PBEsol, whose conduction band lies too low. So four distorted starting structures were relaxed again at a k-point where that band lies 0.52 eV higher. None gave a settled structure with those electrons localised in the gap. A DX centre isn't ruled out."], "on_the_method": {"known_error": "Twenty donors' levels were 0.13 eV from measured ones on average, but the eight deeper than 0.1 eV were 0.3 off and the worst 1.2."}}, "run_times": {"this_property": ["Our DFT code, r²SCAN single point, 2 runs (12 atoms): 13 s (48 k-points) and 18 s (120 k-points) on 4 vCPUs (AMD EPYC).", "Our DFT code, r²SCAN single point with band energies (12 atoms, 80 k-points, bands at 71 k-points): 13 s on 16 vCPUs (AMD EPYC).", "Our DFT code, r²SCAN single point with band energies (12 atoms, 80 k-points, bands at 15 k-points): 19 s on 4 vCPUs (AMD EPYC).", "Our DFT code, HSE06 single point with band energies (12 atoms, 60 k-points, bands at 2 k-points): 3.5 min on 16 vCPUs (Intel Xeon).", "Our DFT code, HSE06 single point (12 atoms, 60 k-points): 2.0 min on 16 vCPUs (Intel Xeon).", "Our DFT code, r²SCAN single point with band energies (12 atoms, 81 k-points, bands at 4 k-points): 17 s on 4 vCPUs (Intel Xeon).", "Our DFT code, r²SCAN DFPT Γ-point phonons, permittivity and Born charges with their ground state (12 atoms, 80 k-points, 240-point k-mesh for the density and further k-points of its own for the field's response): 2.9 min on 16 vCPUs (Intel Xeon).", "pydefect, finite-size charge corrections, 10 runs: 1 to 3 s each on 4 vCPUs (AMD EPYC), summing to 21 s.", "Its runs, timed or not, include those on the perfect crystal, and the semilocal search for the defect's structures."]}}